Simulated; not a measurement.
{"material": "amorphous SiO₂/largely crystalline HfO₂ with an oxide layer of 50% Po and 50% Ta", "family": "dipole layers between amorphous silica and largely crystalline hafnia", "design": {"dopant": "Po", "codopant": "Ta", "share": 50}, "added_cations_1e14_per_cm2": {"Po": 3.63, "Ta": 3.63}, "method": "Learned potentials made this structure. NEP89 quenched the two films, and PET-MAD relaxed them, and then, with every mass set to 25 u, melted the middle of the stack at 5000 K, held it at 3200 K for 4.5 ps, cooled it to 1400 K in 9 ps and then to 100 K, and relaxed it. r²SCAN at 500 eV (PAW, Γ point, dipole correction) then relaxed it for up to 12 steps, towards 0.12 eV/Å. Atoms tagged 0 stayed where the potentials put them, and those tagged 2 moved as one body. The undoped stacks' and crystalline oxides' values were calculated beforehand in the DFT code, with the same PAW files. A threshold shift is the vacuum step of a blank, which is the same stack with a layer of HfO₂, less this stack's.", "check_against_measurements": "This method missed its check: for six elements, differences between mean shifts were 0.32 V off, where 0.25 was allowed and predicting no change gives 0.44. That supports a large change's direction, and not its size. The other quantities are unchecked. No measured shift was compared for Po.", "limits": "There is no silicon channel, gate metal or fixed charge, and the layer was put at the interface by hand. The potentials have no explicit long-range electrostatics. PET-MAD's energies favour large dipoles more than r²SCAN's do, so it probably exaggerates differences between layers. The slab's free faces can set its gap. The melt's height is fixed by an assumed volume for each oxide, which the added thickness mostly repeats.", "note": "This is one small glass. Its step scatters from glass to glass by 0.6 to 1.2 V, depending on the layer, so only the mean of many is a prediction. A state's shares are as the DFT code divides it among the atoms, and another division would give other shares.", "zero_of_the_shifts": "The blank only adds HfO₂ to HfO₂, which should shift nothing, yet its vacuum step lies 0.26 ± 0.05 V from that of the stack with no layer, for an unknown cause. So the zero of these shifts is unsure by about that much, and those from the blank were mostly more negative than the measured ones.", "threshold_shift_of_all_cells_V": {"mean": -0.796, "standard_error": 0.076, "cells": 125, "mean_from_the_stack_with_no_layer": -0.512}, "r2SCAN": {"vacuum_step_hafnia_less_silica_eV": -1.599, "slab_gap_eV": 3.154, "highest_filled_state_shares": {"Si": 0.0, "O": 0.94, "Hf": 0.04, "Po": 0.01, "Ta": 0.0}, "lowest_empty_state_shares": {"Si": 0.01, "O": 0.49, "Hf": 0.02, "Po": 0.46, "Ta": 0.03}, "threshold_shift_V": -0.483, "largest_force_left_eV_per_angstrom": 0.117, "dopants": {"Po": {"effective_coordination_number": 3.76, "oxygen_bond_angstrom": 2.1, "share_of_its_oxygens_on_Si": 0.31, "share_of_its_oxygens_on_Hf": 0.44}, "Ta": {"effective_coordination_number": 5.06, "oxygen_bond_angstrom": 1.94, "share_of_its_oxygens_on_Si": 0.15, "share_of_its_oxygens_on_Hf": 0.75}}, "Si_O_Si_bridges": 43, "oxygens_on_one_Si": 10, "O_O_bonds": 0}, "structure_from_the_learned_potentials": {"cell_angstrom": [10.5, 10.5, 30.0], "elements": "Si Si Si O O Si O Si O O O O O Si O Si O Si O O O Si O O Si O O O O O Si Si Si O Si Si O Si O O O O Si O Si O O O O O Si Si O O O Si Si O O O Si O O Si O O O O O O O O Hf O O O Hf O O O O O O O O O O O Hf Hf O O O O Hf O Hf Hf Hf Hf Hf O O O O Hf O Hf O Hf Hf O O O O Hf O O Hf O Hf Hf Hf O O Hf Hf O Hf Hf O O O O Hf O O O O O O O O O O O O O O O Po Ta O O O Po O O Po O Ta Po O O O Ta O O O Ta", "tags": "10000010011110101010001000001111110011000001101000111111111011110110100012221221221222211111122111212121121212221121112221122111221221211122122111111111111111111111111111", "positions_angstrom": [[4.922, 6.102, 12.007], [4.351, 6.326, 9.009], [2.448, 8.462, 8.16], [2.838, 4.144, 6.32], [7.627, 9.33, 5.462], [5.653, 1.527, 7.91], [5.063, 0.852, 9.247], [7.677, 0.293, 6.157], [6.146, 0.677, 6.59], [0.308, 1.369, 11.805], [9.681, 6.503, 14.706], [4.154, 6.307, 10.592], [3.833, 5.081, 12.705], [7.079, 5.138, 6.262], [9.069, 5.086, 12.517], [1.261, 4.443, 6.57], [2.401, 4.254, 10.452], [0.442, 7.311, 6.511], [4.411, 9.379, 10.828], [1.574, 8.473, 6.777], [0.241, 3.421, 5.769], [9.214, 2.897, 6.085], [8.295, 2.48, 12.008], [8.537, 1.519, 5.426], [8.112, 7.9, 6.092], [5.745, 7.101, 8.851], [7.882, 7.853, 7.713], [10.353, 6.924, 7.962], [10.315, 3.504, 10.417], [8.182, 7.425, 12.465], [0.104, 7.441, 9.529], [8.561, 8.769, 11.652], [7.947, 5.983, 11.769], [0.455, 6.038, 10.268], [7.291, 6.694, 8.702], [4.309, 4.074, 6.999], [2.358, 4.547, 19.717], [5.571, 9.042, 11.886], [3.362, 9.729, 8.508], [4.557, 2.524, 7.311], [8.149, 4.062, 5.701], [8.451, 0.153, 7.574], [8.473, 1.536, 8.443], [9.558, 8.392, 10.403], [3.832, 0.004, 9.829], [7.405, 5.312, 7.854], [1.417, 8.386, 9.419], [3.285, 7.091, 8.074], [7.002, 2.208, 8.513], [9.685, 7.836, 5.658], [9.33, 10.131, 14.339], [9.809, 5.045, 14.014], [7.992, 6.288, 10.13], [4.8, 3.135, 11.366], [0.149, 0.944, 17.115], [9.592, 2.199, 11.092], [1.908, 1.26, 11.94], [9.098, 1.221, 9.879], [9.165, 9.804, 12.748], [4.376, 4.826, 8.433], [3.336, 3.824, 11.719], [6.415, 5.429, 11.975], [2.415, 2.725, 12.467], [0.909, 4.528, 9.819], [0.984, 4.418, 8.19], [2.676, 0.898, 10.526], [2.31, 0.128, 13.011], [9.368, 2.627, 7.683], [5.643, 0.291, 15.719], [7.318, 6.586, 5.528], [1.026, 5.926, 5.932], [5.529, 4.662, 6.073], [1.881, 9.462, 20.487], [3.86, 6.342, 22.752], [6.347, 1.095, 24.511], [3.86, 9.841, 22.753], [6.29, 2.849, 20.46], [6.39, 6.342, 22.554], [1.143, 6.338, 22.575], [7.467, 4.428, 19.891], [6.346, 4.593, 24.508], [3.548, 1.088, 24.571], [5.158, 1.084, 20.929], [8.787, 8.089, 24.574], [1.102, 4.588, 24.531], [6.347, 8.098, 24.504], [9.117, 2.835, 22.759], [10.493, 7.996, 20.868], [6.31, 10.012, 20.349], [0.86, 9.475, 16.867], [2.866, 10.339, 17.262], [10.046, 2.902, 18.988], [4.371, 1.905, 14.04], [6.389, 9.849, 22.55], [2.399, 6.339, 24.154], [0.267, 9.783, 19.071], [1.417, 6.268, 20.416], [3.942, 4.438, 18.14], [10.234, 1.086, 23.054], [9.392, 0.859, 19.197], [7.64, 9.84, 24.139], [5.643, 8.15, 20.826], [1.144, 9.84, 22.573], [3.105, 2.645, 17.304], [5.556, 4.427, 16.847], [2.399, 2.837, 24.154], [7.989, 6.884, 19.61], [10.232, 4.586, 23.057], [6.788, 8.274, 17.066], [7.64, 6.339, 24.141], [2.399, 9.839, 24.155], [9.116, 9.838, 22.757], [3.672, 9.73, 19.59], [2.36, 1.439, 19.952], [6.392, 2.838, 22.551], [1.061, 2.929, 20.425], [2.795, 5.216, 16.634], [7.636, 1.362, 20.151], [7.64, 2.836, 24.14], [3.547, 8.089, 24.57], [4.978, 4.591, 23.035], [8.32, 7.359, 15.842], [6.141, 6.25, 20.308], [1.144, 2.833, 22.572], [3.862, 2.84, 22.755], [9.01, 4.724, 18.716], [3.784, 1.166, 18.609], [0.037, 4.664, 20.973], [4.977, 8.093, 23.033], [4.98, 1.091, 23.034], [1.872, 7.942, 18.752], [1.103, 8.09, 24.531], [8.786, 4.586, 24.572], [8.261, 5.733, 17.114], [10.233, 8.089, 23.056], [6.416, 3.528, 14.29], [10.403, 1.216, 20.94], [5.188, 4.581, 21.0], [1.104, 1.091, 24.531], [8.79, 1.086, 24.573], [4.985, 2.824, 18.959], [9.117, 6.338, 22.762], [3.546, 4.59, 24.569], [2.583, 7.785, 21.119], [10.405, 6.225, 18.941], [5.476, 10.142, 13.083], [8.181, 3.317, 17.192], [0.2, 9.622, 15.006], [0.871, 4.609, 13.971], [8.962, 3.937, 14.913], [3.899, 0.017, 14.41], [6.867, 10.106, 16.85], [8.109, 9.393, 15.178], [5.75, 0.02, 18.406], [2.305, 8.185, 16.173], [2.237, 3.735, 15.408], [9.669, 8.27, 17.31], [8.257, 0.818, 17.345], [3.618, 8.311, 17.753], [4.738, 6.208, 18.879], [9.446, 8.003, 19.228], [6.184, 2.289, 12.738], [5.181, 7.608, 12.567], [6.924, 6.18, 14.999], [9.169, 1.236, 14.684], [9.515, 2.267, 16.259], [0.514, 3.424, 16.421], [7.042, 9.25, 11.194], [8.223, 9.505, 19.598], [7.072, 4.52, 15.822]]}, "structure_after_r2SCAN": {"cell_angstrom": [10.5, 10.5, 30.0], "elements": "Si Si Si O O Si O Si O O O O O Si O Si O Si O O O Si O O Si O O O O O Si Si Si O Si Si O Si O O O O Si O Si O O O O O Si Si O O O Si Si O O O Si O O Si O O O O O O O O Hf O O O Hf O O O O O O O O O O O Hf Hf O O O O Hf O Hf Hf Hf Hf Hf O O O O Hf O Hf O Hf Hf O O O O Hf O O Hf O Hf Hf Hf O O Hf Hf O Hf Hf O O O O Hf O O O O O O O O O O O O O O O Po Ta O O O Po O O Po O Ta Po O O O Ta O O O Ta", "tags": "10000010011110101010001000001111110011000001101000111111111011110110100012221221221222211111122111212121121212221121112221122111221221211122122111111111111111111111111111", "positions_angstrom": [[4.895, 6.105, 11.988], [4.351, 6.326, 9.009], [2.448, 8.462, 8.16], [2.838, 4.144, 6.32], [7.627, 9.33, 5.462], [5.653, 1.527, 7.91], [5.062, 0.856, 9.256], [7.677, 0.293, 6.157], [6.146, 0.677, 6.59], [0.294, 1.397, 11.811], [9.74, 6.476, 14.546], [4.112, 6.321, 10.586], [3.829, 5.061, 12.687], [7.079, 5.138, 6.262], [9.061, 5.077, 12.402], [1.261, 4.443, 6.57], [2.383, 4.252, 10.423], [0.442, 7.311, 6.511], [4.344, 9.385, 10.825], [1.574, 8.473, 6.777], [0.241, 3.421, 5.769], [9.214, 2.897, 6.085], [8.249, 2.498, 11.912], [8.537, 1.519, 5.426], [8.112, 7.9, 6.092], [5.745, 7.101, 8.851], [7.882, 7.853, 7.713], [10.353, 6.924, 7.962], [10.299, 3.497, 10.386], [8.163, 7.438, 12.422], [0.124, 7.426, 9.512], [8.51, 8.742, 11.519], [7.921, 5.984, 11.727], [0.455, 6.034, 10.269], [7.291, 6.694, 8.702], [4.309, 4.074, 6.999], [2.398, 4.436, 19.451], [5.566, 9.016, 11.795], [3.362, 9.729, 8.508], [4.557, 2.524, 7.311], [8.149, 4.062, 5.701], [8.451, 0.153, 7.574], [8.473, 1.536, 8.443], [9.549, 8.371, 10.326], [3.81, 0.021, 9.815], [7.405, 5.312, 7.854], [1.433, 8.372, 9.427], [3.285, 7.091, 8.074], [7.002, 2.208, 8.513], [9.685, 7.836, 5.658], [9.319, 10.135, 14.122], [9.866, 5.021, 13.856], [8.002, 6.29, 10.108], [4.78, 3.152, 11.277], [0.216, 0.868, 16.795], [9.581, 2.196, 11.06], [1.895, 1.271, 11.918], [9.114, 1.192, 9.862], [9.07, 9.862, 12.54], [4.376, 4.826, 8.433], [3.331, 3.824, 11.668], [6.386, 5.44, 11.91], [2.424, 2.728, 12.436], [0.892, 4.528, 9.807], [0.984, 4.418, 8.19], [2.653, 0.918, 10.5], [2.294, 0.153, 13.001], [9.368, 2.627, 7.683], [5.697, 0.299, 15.548], [7.318, 6.586, 5.528], [1.026, 5.926, 5.932], [5.529, 4.662, 6.073], [1.876, 9.357, 20.173], [3.902, 6.234, 22.42], [6.389, 0.988, 24.179], [3.902, 9.733, 22.421], [6.335, 2.735, 20.143], [6.432, 6.234, 22.222], [1.184, 6.23, 22.243], [7.49, 4.332, 19.6], [6.388, 4.485, 24.176], [3.59, 0.98, 24.24], [5.193, 0.964, 20.604], [8.829, 7.982, 24.242], [1.144, 4.48, 24.199], [6.389, 7.99, 24.172], [9.158, 2.727, 22.428], [10.537, 7.918, 20.538], [6.407, 9.916, 20.069], [0.907, 9.389, 16.539], [2.964, 10.299, 16.826], [10.072, 2.78, 18.684], [4.368, 1.85, 13.922], [6.431, 9.741, 22.218], [2.441, 6.231, 23.822], [0.314, 9.671, 18.725], [1.468, 6.18, 20.091], [4.001, 4.337, 17.934], [10.276, 0.979, 22.722], [9.435, 0.744, 18.919], [7.682, 9.732, 23.807], [5.69, 8.058, 20.494], [1.186, 9.732, 22.242], [3.132, 2.597, 17.028], [5.597, 4.382, 16.638], [2.44, 2.729, 23.822], [8.047, 6.775, 19.329], [10.273, 4.478, 22.725], [6.773, 8.209, 16.808], [7.682, 6.232, 23.809], [2.441, 9.731, 23.823], [9.158, 9.73, 22.426], [3.607, 9.606, 19.171], [2.387, 1.339, 19.622], [6.433, 2.73, 22.22], [1.104, 2.829, 20.107], [2.862, 5.202, 16.46], [7.698, 1.241, 19.907], [7.681, 2.728, 23.808], [3.589, 7.981, 24.239], [5.02, 4.483, 22.703], [8.298, 7.314, 15.574], [6.181, 6.153, 20.0], [1.186, 2.725, 22.24], [3.904, 2.732, 22.424], [9.052, 4.635, 18.455], [3.81, 1.053, 18.272], [0.042, 4.562, 20.62], [5.019, 7.985, 22.701], [5.021, 0.983, 22.702], [1.888, 7.763, 18.445], [1.145, 7.982, 24.2], [8.828, 4.478, 24.24], [8.281, 5.694, 16.867], [10.274, 7.981, 22.724], [6.456, 3.449, 14.112], [10.47, 1.085, 20.623], [5.203, 4.47, 20.647], [1.145, 0.983, 24.199], [8.831, 0.978, 24.241], [5.043, 2.685, 18.642], [9.159, 6.231, 22.43], [3.588, 4.483, 24.237], [2.622, 7.7, 20.808], [10.455, 6.13, 18.604], [5.574, 10.142, 12.961], [8.194, 3.263, 16.982], [0.194, 9.557, 14.708], [0.919, 4.592, 13.782], [9.019, 3.899, 14.737], [3.947, -0.034, 14.286], [6.92, 10.05, 16.633], [8.112, 9.377, 14.96], [5.774, -0.077, 18.17], [2.328, 8.1, 15.871], [2.284, 3.743, 15.221], [9.692, 8.202, 16.988], [8.306, 0.782, 17.104], [3.624, 8.157, 17.46], [4.739, 6.168, 18.593], [9.503, 7.88, 18.889], [6.166, 2.237, 12.576], [5.161, 7.615, 12.538], [6.926, 6.112, 14.749], [9.198, 1.232, 14.472], [9.573, 2.236, 16.052], [0.568, 3.403, 16.229], [6.992, 9.139, 11.0], [8.262, 9.403, 19.224], [7.111, 4.465, 15.614]]}, "run_times": ["melt and quench of 2 cells with the learned potential PET-MAD, 64 runs (170 atoms): 2,126 to 9,686 s each on 4 vCPUs (AMD EPYC, Intel Xeon).", "r²SCAN relaxation, 126 runs (170 atoms): 477 to 2,727 s each on 16 vCPUs (AMD EPYC, Intel Xeon).", "HSE06 single point, 4 runs (170 atoms): 732 to 1,342 s each on 16 vCPUs (AMD EPYC, Intel Xeon)."]}